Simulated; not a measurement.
{"formula": "Mg8Ag2Ga", "space_group": "Immm", "property": "orbital make-up of the electronic states", "method": {"name": "r²SCAN, with Löwdin's projections of the states", "program": "our DFT code", "known_error": "In our tests on 61 crystals, our DFT code and VASP agreed within 0.05 eV on a centre and 1 point on a share nine times in ten, but another choice of orbitals often changes a share by 10 to 60% of itself, and typically moves a centre by 0.1 eV, or by 0.3 for an early metal's d and 0.7 for a metal's p."}, "notes": ["Our DFT code projects the states on free atoms' orbitals, made orthogonal by Löwdin's method, and our own script averages over energy, so counts and shares are approximate.", "A shell's centre is the mean energy of the middle 80% of its filled states, over all its element's atoms, and its marks are the means around their 10% and 90% points. Its count includes its share of the bonds, so a formally empty shell has one too.", "Energies are from the Fermi level, and states are counted down to −12 eV, or −17 for Ga 4s and Ga 4p. A shell may have gaps between its marks, so its centre is a mean and needn't be a level. Weight in a distant band can pull a mark far out, and the centre too.", "Densities of states are of both spins, and are converged to about 5%, except beside narrow peaks and in dips. Those at the Fermi level are averaged over about 0.1 eV, so beside a steep edge they take in its tail."], "caution": "Some of these results are doubtful; see the notes after them.", "values": {"filled_shells": {"Ag 4d": {"electrons_per_atom": 9.9, "centre_eV": -5.47, "lower_mark_eV": -5.7, "upper_mark_eV": -5.1}, "Ga 4s": {"electrons_per_atom": 1.7, "centre_eV": -6.34, "lower_mark_eV": -8.1, "upper_mark_eV": -2.4}, "Ga 4p": {"electrons_per_atom": 3.9, "centre_eV": -2.48, "lower_mark_eV": -5.0, "upper_mark_eV": -0.7}}, "states_at_the_fermi_level_per_eV_per_atom": 0.28, "mean_states_per_eV_per_atom_in_ranges_from_the_fermi_level": {"−1.5 to 0 eV": 0.34, "−0.3 to 0 eV": 0.31, "0 to 0.3 eV": 0.27, "0 to 1.5 eV": 0.3}, "shares_at_the_fermi_level_percent": {"Ga 4p": 17, "Ga 4s": 2, "Ag 4d": 1, "the rest": 81}, "states_at_the_fermi_level_per_eV_per_atom_of_its_element": {"Ag 4d": 0.019, "Ga 4s": 0.054, "Ga 4p": 0.51}}, "structure": {"cell": {"a": 4.659, "b": 6.816, "c": 13.998}, "sites": [["Mg", "4g", 0, 0.2805, 0], ["Mg", "4i", 0, 0, 0.1677], ["Mg", "8l", 0, 0.2305, 0.3459], ["Ag", "4j", 0.5, 0, 0.32], ["Ga", "2b", 0, 0.5, 0.5]], "relaxed_in": "r²SCAN", "starting_structure": "a calculated one from the Alexandria database"}, "ground_state": {"method": "r²SCAN", "program": "our DFT code", "energy_above_hull_meV_per_atom": 27, "magnetic_order": "none"}, "notes_on_the_results": {"notes": ["Within 1.5 eV of the Fermi level the density of states, per eV and atom and averaged over about 0.1 eV, is highest (0.41) at −1.30 eV. Within 1.5 eV of the Fermi level it is lowest (0.26) at +0.30 eV.", "The rest of the states lies in shells that aren't named, such as most elements' outer s, or in no orbital, as between the atoms. At the Fermi level it is so large that the named shells are a poor description. Most metals' empty p shells aren't projected on, so their neighbours' counts and shares take in part of that weight.", "The remaining notes are on the crystal's structure and ground state.", "The crystal's relaxation moved far from the starting structure.", "The crystal's relaxation began in space group C2/m with 11 atoms in the primitive cell, and ended within 0.03 Å of the higher symmetry of space group Immm."]}, "run_times": {"this_property": ["Our DFT code, r²SCAN single point with density of states (11 atoms, 384 k-points, 2,475-point k-mesh for the density of states): 50 s on 16 vCPUs (AMD EPYC)."]}}